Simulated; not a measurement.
{"formula": "Sr2Pt3AgSi4", "space_group": "P-4m2", "property": "orbital make-up of the electronic states", "method": {"name": "r²SCAN, with Löwdin's projections of the states", "program": "our DFT code", "known_error": "In our tests on 61 crystals, our DFT code and VASP agreed within 0.05 eV on a centre and 1 point on a share nine times in ten, but another choice of orbitals often changes a share by 10 to 60% of itself, and typically moves a centre by 0.1 eV, or by 0.3 for an early metal's d and 0.7 for a metal's p."}, "notes": ["Our DFT code projects the states on free atoms' orbitals, made orthogonal by Löwdin's method, and our own script averages over energy, so counts and shares are approximate.", "A shell's centre is the mean energy of the middle 80% of its filled states, over all its element's atoms, and its marks are the means around their 10% and 90% points. Its count includes its share of the bonds, so a formally empty shell has one too.", "Energies are from the Fermi level, and states are counted down to −12 eV, or −17 for Si 3p. A shell may have gaps between its marks, so its centre is a mean and needn't be a level. Weight in a distant band can pull a mark far out, and the centre too.", "Densities of states are of both spins, and are converged to about 5%, except beside narrow peaks and in dips. Those at the Fermi level are averaged over about 0.1 eV, so beside a steep edge they take in its tail.", "The rest of the states lies in shells that aren't named, such as most elements' outer s, or in no orbital, as between the atoms. Most metals' empty p shells aren't projected on, so their neighbours' counts and shares take in part of that weight.", "The empty d shell of Sr is projected on for the shares, and not for the counts.", "The d shell of Sr is wide enough to take in part of the neighbours' states, so its weight at the Fermi level can be too high.", "These states are calculated without spin–orbit coupling, which would split Pt 5d."], "values": {"filled_shells": {"Pt 5d": {"electrons_per_atom": 9.0, "centre_eV": -4.08, "lower_mark_eV": -6.0, "upper_mark_eV": -2.0}, "Ag 4d": {"electrons_per_atom": 9.7, "centre_eV": -5.69, "lower_mark_eV": -6.6, "upper_mark_eV": -4.0}, "Si 3p": {"electrons_per_atom": 3.1, "centre_eV": -3.47, "lower_mark_eV": -6.6, "upper_mark_eV": -0.5}}, "states_at_the_fermi_level_per_eV_per_atom": 0.4, "mean_states_per_eV_per_atom_in_ranges_from_the_fermi_level": {"−1.5 to 0 eV": 0.48, "−0.3 to 0 eV": 0.41, "0 to 0.3 eV": 0.39, "0 to 1.5 eV": 0.33}, "shares_at_the_fermi_level_percent": {"Si 3p": 46, "Sr 4d": 21, "Pt 5d": 20, "Ag 4d": 3, "the rest": 11}, "states_at_the_fermi_level_per_eV_per_atom_of_its_element": {"Sr 4d": 0.42, "Pt 5d": 0.27, "Ag 4d": 0.1, "Si 3p": 0.46}}, "structure": {"cell": {"a": 4.329, "c": 9.977}, "sites": [["Sr", "2g", 0, 0.5, 0.2549], ["Pt", "1a", 0, 0, 0], ["Pt", "2g", 0, 0.5, 0.6184], ["Ag", "1b", 0.5, 0.5, 0], ["Si", "1c", 0.5, 0.5, 0.5], ["Si", "1d", 0, 0, 0.5], ["Si", "2g", 0, 0.5, 0.8652]], "relaxed_in": "r²SCAN", "starting_structure": "a calculated one from the Alexandria database"}, "ground_state": {"method": "r²SCAN", "program": "our DFT code", "energy_above_hull_meV_per_atom": 35, "magnetic_order": "none"}, "notes_on_the_results": {"notes": ["Within 1.5 eV of the Fermi level the density of states, per eV and atom and averaged over about 0.1 eV, is highest (0.58) at −0.45 eV. It stays above half of that from −2.23 to +1.33 eV, which reaches beyond those 1.5 eV. Within 1.5 eV of the Fermi level it is lowest (0.24) at the upper end of that range."]}, "run_times": {"this_property": ["Our DFT code, r²SCAN single point with density of states, 2 runs (10 atoms, 256 k-points, 1,575-point k-mesh for the density of states): 25 to 26 s each on 16 vCPUs (AMD EPYC).", "Of these, the runs added for the analysis of the shells (methods run: r²SCAN) used 6.7 vCPU-minutes.", "Of these, the runs added for the analysis of the Fermi level (methods run: r²SCAN) used 6.9 vCPU-minutes.", "A calculation may also rest on runs that weren't added for it."]}}